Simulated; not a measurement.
{"formula": "LiTl2ScBr6", "space_group": "P2_1/c", "property": "Bader charges", "method": {"name": "r²SCAN+rVV10, with Bader's analysis of the density", "program": "our DFT code", "known_error": "In our tests on over 100 crystals, our DFT code's and VASP's mean charges of an element differed by 0.01 e in the median, and by about 0.3 e at most, in perchlorates, where our DFT code's match a calculation with all the electrons."}, "notes": ["A Bader charge is not an oxidation state: in a salt it's usually smaller, and in an alloy it also counts how the atoms share the space.", "Our own script averages the atoms' charges, and gives any maximum of the density on a bond between two like atoms of a non-metal or metalloid to those atoms.", "The values leave out spin–orbit coupling.", "The remaining notes are on the crystal's structure and ground state.", "The gap of a halide in r²SCAN+rVV10 is typically 25 to 35% too narrow, by our tests."], "values": {"mean_charges_e": {"Li": 0.91, "Tl": 0.72, "Sc": 1.92, "Br": -0.71}, "mean_basin_volumes_Å3": {"Li": 3.9, "Tl": 31.0, "Sc": 10.3, "Br": 35.3}}, "structure": {"cell": {"a": 7.307, "b": 7.48, "c": 12.793, "beta": 124.54}, "sites": [["Li", "2a", 0, 0, 0], ["Tl", "4e", 0.2327, 0.0585, 0.7489], ["Sc", "2d", 0.5, 0, 0.5], ["Br", "4e", 0.1737, 0.2019, 0.4664], ["Br", "4e", 0.2688, 0.7088, 0.4689], ["Br", "4e", 0.3201, 0.0031, 0.2534]], "relaxed_in": "r²SCAN+rVV10", "starting_structure": "a calculated one from the Alexandria database"}, "ground_state": {"method": "r²SCAN+rVV10", "program": "our DFT code", "energy_above_hull_meV_per_atom": 2, "magnetic_order": "none"}, "run_times": {"this_property": ["Our DFT code, r²SCAN+rVV10 single point with Bader charges (20 atoms, 72 k-points): 22 s on 16 vCPUs (Intel Xeon)."]}}